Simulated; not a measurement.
{"formula": "Sr2CaTe3", "space_group": "P-3m1", "property": "band gap under pressure", "method": {"name": "r²SCAN+rVV10, from cells of slightly less and more volume with the shape and atoms relaxed, at 0 K", "program": "dft", "known_error": "In our tests of r²SCAN on nine mostly stiff crystals without moments, the gap's dE/d ln V was on average 1.0 eV from the measured one and its dE/dP 7 meV per GPa, though a soft crystal's error per GPa can be many times that."}, "notes": ["The slopes leave out spin–orbit coupling, which can change them.", "The remaining notes are on the crystal's structure and ground state.", "The gap in r²SCAN+rVV10 is typically 20 to 30% too narrow, by our tests.", "With spin–orbit coupling a gap in r²SCAN+rVV10 is usually too narrow, so it needn't be nearer the real one than the gap without."], "values": {"gap_slope_with_pressure_meV_per_GPa": -68.2, "gap_slope_with_log_volume_eV": 2.61, "least_direct_gap_slope_with_log_volume_eV": 1.71, "hydrostatic_bulk_modulus_GPa": 38.2}, "structure": {"cell": {"a": 4.637, "c": 11.369}, "sites": [["Sr", "2d", "1/3", "2/3", 0.3283], ["Ca", "1a", 0, 0, 0], ["Te", "1b", 0, 0, 0.5], ["Te", "2d", "1/3", "2/3", 0.8442]], "relaxed_in": "r²SCAN+rVV10", "starting_structure": "a calculated one from the Open Quantum Materials Database"}, "ground_state": {"method": "r²SCAN+rVV10", "program": "dft", "energy_above_hull_meV_per_atom": 6, "band_gap_eV": 2.0, "band_gap_with_spin_orbit_eV": 1.73, "magnetic_order": "none"}, "notes_on_the_results": {"notes": ["With 2% less and more volume (steps of 0.02 in ln V), and the shape and atoms relaxed, the pressure changes by +0.80 and −0.73 GPa, which is a bulk modulus of 38.2 GPa. Each 1% of volume changes a by 0.34% and c by 0.32%.", "The r²SCAN+rVV10 gap changes by −53 meV when squeezed and by +51 meV when stretched, so dE/d ln V is 2.61 eV and dE/dP is −68.2 meV per GPa.", "The least direct gap changes by −35 meV when squeezed and by +33 meV when stretched, so its dE/d ln V is 1.71 eV and its dE/dP is −44.6 meV per GPa."]}, "run_times": {"this_property": ["r²SCAN+rVV10 relaxation in a fixed cell, 5 runs (6 atoms, 243 k-points): from 6 s (1 step) to 9 s (3 steps) on 16 vCPUs (AMD EPYC), summing to 41 s.", "r²SCAN+rVV10 single point with band energies, 3 runs (6 atoms, 50 k-points): from 7 s (bands at 15 k-points) to 11 s (bands at 34 k-points) on 4 vCPUs (AMD EPYC), summing to 28 s.", "Together these used 13 vCPU-minutes."]}}